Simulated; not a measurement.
{"formula": "CaAgP", "space_group": "P-62m", "property": "point defect", "of": {"defect": "Ag vacancy"}, "method": {"name": "r²SCAN supercell at one k-point, searched from several starting structures in PBEsol, corrected for its size, and set against HSE06's band edges", "program": "VASP 6.6.1, with our DFT code for the band edges and the permittivity, and pydefect 0.10.1 for the correction", "known_error": "This sort of defect wasn't checked systematically, but donors' levels deeper than 0.1 eV were 0.4 eV from measured ones on average, and anion vacancies' 0.6 eV; formation energies were 0.5 eV off for Schottky and Frenkel pairs, nearly all in halides, and a like calculation of neutral oxygen vacancies was 0.8 eV off; those tests had no host whose gap r²SCAN closes."}, "caution": "Some of these results are doubtful; see the notes after them.", "values": {"host_band_gap_eV": 0.15, "stable_charges": [0, -1], "transition_levels": [{"charges": "0/-1", "above_valence_band_eV": 0.02, "below_conduction_band_eV": 0.13, "kind": "shallow acceptor"}], "formation_energy_with_fermi_level_at_valence_band_top_eV": {"0": 0.31, "-1": 0.34}, "formation_energy_with_fermi_level_in_mid_gap_eV": 0.26, "growth_for_these_energies": {"favours_the_defect": "most", "chemical_potentials_from_elements_at_0_K_eV": {"Ag": -0.06}, "in_equilibrium_with": ["solid CaP from the Materials Project"]}, "opposite_growth": {"chemical_potentials_from_elements_at_0_K_eV": {"Ag": 0.0}, "in_equilibrium_with": ["elemental Ag"], "adds_to_formation_energy_eV": 0.06}}, "structure": {"cell": {"a": 7.031, "c": 4.184}, "sites": [["Ca", "3f", 0.4119, 0, 0], ["Ag", "3g", 0.7482, 0, 0.5], ["P", "1a", 0, 0, 0], ["P", "2d", "1/3", "2/3", 0.5]], "relaxed_in": "r²SCAN", "starting_structure": "a measured one from the Crystallography Open Database"}, "ground_state": {"method": "r²SCAN", "program": "our DFT code", "energy_above_hull_meV_per_atom": 0, "magnetic_order": "none"}, "notes_on_the_results": {"notes": ["Charges from +1 to −1 were calculated, in a supercell of 54 atoms whose images lie 10.9 Å apart. There, at one mean-value k-point, away from Γ, VASP relaxed seven defect structures with PBEsol, and then, with r²SCAN, the best at each charge that the defect held. A relaxation stops, often at its first step in the second functional, once it is predicted to gain under 4 meV more in the first or 8 meV in the second, and that gain is counted. One that runs out of steps may have up to 50 meV left. The size correction (after Kumagai and Oba) uses a static permittivity of 18 to 25 by axis, from our DFT code's perturbation theory with r²SCAN. That functional gives this crystal next to no gap, so the permittivity is a rough one, from a coarse k-mesh that avoids the points of high symmetry.", "Aligned by the mean electrostatic potential, HSE06's valence-band top lies 0.21 eV below r²SCAN's, and its conduction-band bottom 0.06 eV below r²SCAN's, whose gap is 0.01 eV with the supercell's settings. Since its bands meet or nearly do, r²SCAN's edges needn't be the same states as HSE06's, so whatever rests on them is rough. Unless it is said below, a deep level stays put while those edges move, so its depth changes by that edge's shift.", "The level (0/−1) is shallow: no deeper state of its hole was found by a search that began in PBEsol, and a hydrogen-like model with a calculated band mass of 0.68 free-electron masses binds it by roughly 0.023 eV.", "At a charge of −1, its 4 nearest P (at first 2.68 to 2.74 Å away) move about 0.05 Å outwards, its 2 nearest Ag (at first 3.07 Å away) move about 0.05 Å inwards, and its 2 nearest Ca (at first 3.16 Å away) move about 0.1 Å inwards.", "With so narrow a gap in r²SCAN the bands are far from parabolic, so the band mass is rough, and so is a shallow level's depth.", "The remaining notes are on the crystal's structure and ground state.", "The ground state's bands, in r²SCAN, touch or overlap only slightly, and that functional can close a real gap."]}, "run_times": {"this_property": ["Our DFT code, r²SCAN single point (9 atoms, 96 k-points): 9 s on 4 vCPUs (AMD EPYC).", "Our DFT code, HSE06 single point with band energies, 3 runs (9 atoms, 112 k-points): from 54 s (bands at 1 k-point) to 71 s (bands at 3 k-points) on 16 vCPUs (AMD EPYC), summing to 3.1 min.", "Our DFT code, r²SCAN single point with band energies (9 atoms, 112 k-points, bands at 4 k-points): 10 s on 4 vCPUs (AMD EPYC).", "Our DFT code, r²SCAN DFPT permittivity and Born charges with their ground state (9 atoms, 54 k-points): 4.7 min on 4 vCPUs (AMD EPYC).", "Our DFT code, r²SCAN DFPT Γ-point phonons with their ground state (9 atoms, 54 k-points): 16 min on 4 vCPUs (AMD EPYC).", "pydefect, finite-size charge corrections, 6 runs: 2 to 3 s each on 4 vCPUs, summing to 14 s.", "Its runs, timed or not, include those on the perfect crystal, and any on an element, but not those behind its hull of competing phases."]}}